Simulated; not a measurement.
{"material": "amorphous SiO₂/largely crystalline HfO₂ with an oxide layer of 50% Be and 50% Nb", "family": "dipole layers between amorphous silica and largely crystalline hafnia", "design": {"dopant": "Nb", "codopant": "Be", "share": 50}, "added_cations_1e14_per_cm2": {"Be": 3.63, "Nb": 3.63}, "method": "Learned potentials made this structure. NEP89 quenched the two films, and PET-MAD relaxed them, and then, with every mass set to 25 u, melted the middle of the stack at 5000 K, held it at 3200 K for 4.5 ps, cooled it to 1400 K in 9 ps and then to 100 K, and relaxed it. r²SCAN at 500 eV (PAW, Γ point, dipole correction) then relaxed it for up to 12 steps, towards 0.12 eV/Å. Atoms tagged 0 stayed where the potentials put them, and those tagged 2 moved as one body. The undoped stacks' and crystalline oxides' values were calculated beforehand in the DFT code, with the same PAW files. A threshold shift is the vacuum step of a blank, which is the same stack with a layer of HfO₂, less this stack's.", "check_against_measurements": "This method missed its check: for six elements, differences between mean shifts were 0.32 V off, where 0.25 was allowed and predicting no change gives 0.44. That supports a large change's direction, and not its size. The other quantities are unchecked. No measured shift was compared for Be. No measured shift was compared for Nb.", "limits": "There is no silicon channel, gate metal or fixed charge, and the layer was put at the interface by hand. The potentials have no explicit long-range electrostatics. PET-MAD's energies favour large dipoles more than r²SCAN's do, so it probably exaggerates differences between layers. The slab's free faces can set its gap. The melt's height is fixed by an assumed volume for each oxide, which the added thickness mostly repeats.", "note": "This is one small glass. Its step scatters from glass to glass by 0.6 to 1.2 V, depending on the layer, so only the mean of many is a prediction. A state's shares are as the DFT code divides it among the atoms, and another division would give other shares.", "zero_of_the_shifts": "The blank only adds HfO₂ to HfO₂, which should shift nothing, yet its vacuum step lies 0.26 ± 0.05 V from that of the stack with no layer, for an unknown cause. So the zero of these shifts is unsure by about that much, and those from the blank were mostly more negative than the measured ones. This layer's mean shift is negative from the blank and positive from the stack with no layer, so the calculation doesn't show which way it moves a threshold.", "threshold_shift_of_all_cells_V": {"mean": -0.103, "standard_error": 0.074, "cells": 126, "mean_from_the_stack_with_no_layer": 0.166}, "r2SCAN": {"vacuum_step_hafnia_less_silica_eV": -1.114, "slab_gap_eV": 3.353, "highest_filled_state_shares": {"O": 0.95, "Si": 0.0, "Hf": 0.04, "Be": 0.0, "Nb": 0.0}, "lowest_empty_state_shares": {"O": 0.32, "Si": 0.01, "Hf": 0.04, "Be": 0.0, "Nb": 0.63}, "threshold_shift_V": -0.494, "largest_force_left_eV_per_angstrom": 0.094, "dopants": {"Be": {"effective_coordination_number": 3.42, "oxygen_bond_angstrom": 1.574, "share_of_its_oxygens_on_Si": 0.08, "share_of_its_oxygens_on_Hf": 0.85}, "Nb": {"effective_coordination_number": 4.69, "oxygen_bond_angstrom": 1.928, "share_of_its_oxygens_on_Si": 0.47, "share_of_its_oxygens_on_Hf": 0.53}}, "Si_O_Si_bridges": 42, "oxygens_on_one_Si": 12, "O_O_bonds": 0}, "structure_from_the_learned_potentials": {"cell_angstrom": [10.5, 10.5, 29.0], "elements": "O O O Si O Si O Si O O O Si Si O Si O Si O O Si O O O Si Si O O O Si Si O Si O Si O Si O Si O Si O O Si O Si O O O O Si O O O O O O O O O O Si O Si O Si O O O O O Si O Hf Hf O Hf O O O O O O Hf O Hf Hf O Hf O Hf O O O O O Hf Hf Hf O O Hf O Hf O O O O Hf Hf O O O Hf O O O Hf O O Hf O O O Hf O O O O O O Hf O Hf O O O Hf O O Hf O O Hf O Be O Nb O Nb O O O Be O Nb O O O Nb O Be O O O Be O", "tags": "1110100110100011111010010000001110010101011001001011010100111100100011102221121221221211112211121112121211212121221211222122212121112122121212211111111111111111111111", "positions_angstrom": [[2.799, 5.728, 10.258], [2.968, 1.023, 12.183], [4.672, 0.325, 10.081], [3.048, 6.274, 8.71], [3.81, 6.471, 12.628], [3.704, 4.766, 6.244], [3.866, 1.414, 7.755], [2.651, 9.955, 11.814], [0.739, 1.937, 18.009], [5.513, 8.206, 5.63], [6.12, 6.146, 10.308], [8.765, 9.824, 6.562], [5.03, 0.634, 8.572], [2.208, 0.648, 5.806], [0.482, 8.899, 13.873], [4.026, 9.114, 11.831], [5.68, 7.347, 9.288], [7.875, 7.408, 14.83], [10.08, 10.171, 10.153], [8.962, 6.721, 6.754], [1.417, 5.236, 12.528], [8.94, 5.704, 8.033], [10.147, 10.12, 5.718], [2.94, 5.38, 11.87], [7.987, 1.631, 8.549], [7.657, 6.452, 5.783], [0.04, 3.918, 9.19], [5.44, 9.821, 7.68], [5.764, 9.775, 6.073], [8.961, 4.293, 8.83], [9.681, 1.244, 16.04], [5.316, 9.725, 11.091], [1.018, 1.524, 8.927], [3.611, 1.467, 6.154], [2.461, 5.691, 5.641], [7.204, 5.388, 11.258], [8.666, 0.412, 7.752], [9.404, 0.866, 11.032], [1.766, 6.825, 7.888], [0.947, 10.438, 9.289], [6.324, 6.992, 7.827], [8.161, 4.539, 10.239], [2.635, 2.604, 12.184], [6.371, 1.542, 8.622], [6.106, 6.777, 6.222], [6.184, 10.465, 12.226], [8.414, 3.063, 7.9], [5.112, 5.533, 5.818], [2.084, 9.91, 10.296], [1.471, 6.856, 6.279], [6.125, 8.663, 10.165], [9.888, 7.961, 13.169], [4.819, 0.511, 5.478], [3.692, 3.872, 12.367], [8.879, 8.308, 7.158], [6.412, 4.451, 12.34], [3.632, 4.993, 7.865], [3.628, 3.132, 5.832], [10.462, 10.398, 14.276], [8.85, 0.447, 12.462], [8.826, 6.832, 13.62], [2.12, 9.107, 17.568], [1.202, 9.896, 6.224], [1.726, 8.403, 5.745], [6.15, 0.548, 13.738], [1.096, 9.805, 7.829], [4.09, 7.516, 8.908], [7.354, 10.024, 5.746], [8.288, 1.553, 10.117], [10.47, 2.076, 11.236], [0.776, 2.723, 9.978], [10.402, 6.494, 6.012], [4.159, 9.418, 23.088], [9.416, 9.413, 23.1], [5.306, 0.665, 23.522], [2.886, 9.515, 19.325], [2.309, 4.232, 19.754], [0.38, 2.413, 21.704], [0.096, 3.776, 15.963], [5.632, 5.917, 21.703], [5.302, 4.168, 23.517], [9.881, 6.272, 17.38], [4.155, 5.914, 23.088], [8.162, 2.413, 21.517], [8.904, 4.893, 16.365], [1.497, 0.665, 21.986], [4.78, 3.06, 15.468], [0.755, 10.345, 16.287], [9.72, 4.467, 19.705], [8.488, 6.057, 19.422], [0.383, 9.414, 21.705], [8.157, 5.916, 21.517], [9.338, 0.956, 19.611], [8.742, 3.163, 17.472], [3.313, 2.956, 17.404], [1.492, 7.664, 21.982], [4.185, 1.164, 16.332], [2.46, 2.346, 19.098], [7.052, 7.726, 19.818], [2.866, 0.67, 23.461], [8.661, 9.517, 19.383], [0.059, 7.659, 23.515], [3.257, 6.081, 19.361], [5.302, 7.665, 23.519], [2.383, 0.775, 15.853], [3.837, 0.679, 18.612], [8.12, 0.665, 23.479], [3.632, 4.689, 16.414], [4.157, 2.414, 23.09], [1.696, 9.17, 12.851], [2.905, 5.911, 21.499], [9.713, 7.691, 19.506], [1.493, 4.163, 21.983], [2.911, 9.426, 21.5], [1.539, 0.573, 19.888], [5.637, 9.418, 21.709], [8.585, 2.932, 19.484], [0.82, 8.456, 15.418], [2.862, 4.166, 23.456], [9.414, 2.41, 23.1], [0.377, 5.912, 21.7], [4.715, 5.38, 18.057], [8.117, 7.665, 23.473], [6.747, 4.165, 21.999], [0.059, 4.162, 23.518], [2.259, 6.137, 17.65], [2.91, 2.412, 21.499], [4.863, 5.48, 14.842], [2.863, 7.667, 23.451], [7.09, 4.168, 19.927], [5.93, 9.174, 18.594], [6.778, 0.1, 19.714], [9.411, 5.911, 23.099], [4.312, 8.078, 19.303], [8.116, 4.164, 23.473], [8.166, 9.422, 21.518], [0.708, 7.599, 18.003], [0.063, 0.662, 23.52], [1.797, 7.617, 19.789], [6.752, 0.666, 22.003], [10.369, 9.751, 18.105], [5.636, 2.415, 21.709], [6.747, 7.666, 22.0], [5.399, 10.016, 16.759], [0.203, 0.717, 18.934], [5.24, 8.061, 14.436], [6.489, 8.564, 15.633], [7.276, 10.223, 14.65], [8.926, 1.26, 14.224], [2.162, 3.082, 10.692], [5.852, 7.498, 17.052], [1.616, 2.753, 13.449], [10.147, 2.541, 16.906], [9.653, 5.601, 14.352], [0.769, 4.296, 14.133], [4.742, 0.624, 14.449], [8.059, 6.384, 12.251], [7.462, 5.602, 17.713], [5.925, 3.956, 14.132], [2.184, 4.969, 15.089], [6.036, 6.105, 17.681], [6.892, 2.033, 13.84], [9.539, 2.855, 13.803], [7.73, 9.145, 17.643], [4.533, 6.753, 13.892], [7.337, 4.435, 15.076]]}, "structure_after_r2SCAN": {"cell_angstrom": [10.5, 10.5, 29.0], "elements": "O O O Si O Si O Si O O O Si Si O Si O Si O O Si O O O Si Si O O O Si Si O Si O Si O Si O Si O Si O O Si O Si O O O O Si O O O O O O O O O O Si O Si O Si O O O O O Si O Hf Hf O Hf O O O O O O Hf O Hf Hf O Hf O Hf O O O O O Hf Hf Hf O O Hf O Hf O O O O Hf Hf O O O Hf O O O Hf O O Hf O O O Hf O O O O O O Hf O Hf O O O Hf O O Hf O O Hf O Be O Nb O Nb O O O Be O Nb O O O Nb O Be O O O Be O", "tags": "1110100110100011111010010000001110010101011001001011010100111100100011102221121221221211112211121112121211212121221211222122212121112122121212211111111111111111111111", "positions_angstrom": [[2.793, 5.708, 10.219], [3.016, 1.014, 12.125], [4.658, 0.313, 10.066], [3.048, 6.274, 8.71], [3.805, 6.487, 12.55], [3.704, 4.766, 6.244], [3.866, 1.414, 7.755], [2.697, 9.944, 11.788], [0.778, 2.001, 17.776], [5.513, 8.206, 5.63], [6.096, 6.144, 10.262], [8.765, 9.824, 6.562], [5.03, 0.634, 8.572], [2.208, 0.648, 5.806], [0.486, 8.891, 13.777], [4.072, 9.102, 11.806], [5.676, 7.356, 9.268], [7.963, 7.443, 14.722], [10.089, 10.16, 10.101], [8.962, 6.721, 6.754], [1.413, 5.226, 12.4], [8.94, 5.704, 8.033], [10.147, 10.12, 5.718], [2.952, 5.374, 11.817], [7.987, 1.631, 8.549], [7.657, 6.452, 5.783], [0.04, 3.918, 9.19], [5.44, 9.821, 7.68], [5.764, 9.775, 6.073], [8.961, 4.293, 8.83], [9.709, 1.283, 15.887], [5.343, 9.716, 11.046], [1.034, 1.519, 8.881], [3.611, 1.467, 6.154], [2.461, 5.691, 5.641], [7.189, 5.394, 11.186], [8.666, 0.412, 7.752], [9.436, 0.858, 10.978], [1.766, 6.825, 7.888], [0.97, 10.44, 9.277], [6.324, 6.992, 7.827], [8.164, 4.53, 10.222], [2.677, 2.59, 12.101], [6.371, 1.542, 8.622], [6.106, 6.777, 6.222], [6.257, 10.484, 12.115], [8.414, 3.063, 7.9], [5.112, 5.533, 5.818], [2.097, 9.897, 10.283], [1.471, 6.856, 6.279], [6.158, 8.669, 10.118], [9.918, 7.98, 13.004], [4.819, 0.511, 5.478], [3.713, 3.872, 12.302], [8.879, 8.308, 7.158], [6.369, 4.426, 12.195], [3.632, 4.993, 7.865], [3.628, 3.132, 5.832], [10.503, 10.413, 14.146], [8.875, 0.408, 12.387], [8.857, 6.857, 13.483], [2.198, 9.185, 17.289], [1.202, 9.896, 6.224], [1.726, 8.403, 5.745], [6.202, 0.59, 13.611], [1.096, 9.805, 7.829], [4.09, 7.516, 8.908], [7.354, 10.024, 5.746], [8.308, 1.577, 10.109], [10.525, 2.042, 11.186], [0.808, 2.718, 9.93], [10.402, 6.494, 6.012], [4.229, 9.503, 22.815], [9.486, 9.498, 22.827], [5.376, 0.75, 23.249], [2.909, 9.584, 19.065], [2.319, 4.321, 19.498], [0.45, 2.498, 21.43], [0.133, 3.818, 15.805], [5.702, 6.002, 21.43], [5.372, 4.252, 23.244], [9.926, 6.28, 17.195], [4.225, 5.999, 22.814], [8.232, 2.498, 21.244], [8.921, 4.943, 16.153], [1.567, 0.75, 21.712], [4.817, 3.088, 15.305], [0.825, 10.434, 16.106], [9.77, 4.509, 19.442], [8.565, 6.125, 19.155], [0.453, 9.499, 21.432], [8.227, 6.001, 21.243], [9.4, 1.025, 19.376], [8.735, 3.204, 17.221], [3.362, 3.012, 17.206], [1.562, 7.748, 21.708], [4.224, 1.218, 16.158], [2.498, 2.438, 18.873], [7.12, 7.813, 19.556], [2.936, 0.754, 23.188], [8.728, 9.587, 19.123], [0.129, 7.744, 23.242], [3.295, 6.179, 19.111], [5.372, 7.75, 23.246], [2.434, 0.866, 15.634], [3.905, 0.732, 18.387], [8.19, 0.75, 23.206], [3.656, 4.758, 16.223], [4.227, 2.499, 22.817], [1.764, 9.148, 12.837], [2.975, 5.996, 21.226], [9.77, 7.77, 19.225], [1.563, 4.248, 21.71], [2.981, 9.51, 21.227], [1.592, 0.649, 19.63], [5.707, 9.503, 21.435], [8.623, 2.986, 19.227], [0.737, 8.443, 15.341], [2.932, 4.251, 23.183], [9.484, 2.495, 22.827], [0.447, 5.997, 21.427], [4.756, 5.431, 17.877], [8.187, 7.75, 23.2], [6.817, 4.25, 21.726], [0.129, 4.247, 23.245], [2.32, 6.217, 17.38], [2.98, 2.497, 21.226], [4.912, 5.528, 14.71], [2.933, 7.752, 23.178], [7.142, 4.238, 19.659], [5.966, 9.26, 18.396], [6.849, 0.202, 19.463], [9.481, 5.996, 22.826], [4.349, 8.154, 19.075], [8.186, 4.249, 23.2], [8.236, 9.507, 21.244], [0.752, 7.66, 17.686], [0.133, 0.747, 23.247], [1.835, 7.705, 19.505], [6.822, 0.751, 21.73], [10.445, 9.833, 17.894], [5.706, 2.5, 21.436], [6.817, 7.751, 21.727], [5.436, 10.057, 16.555], [0.258, 0.795, 18.702], [5.353, 8.084, 14.242], [6.556, 8.609, 15.488], [7.324, 10.282, 14.533], [8.951, 1.284, 14.103], [2.214, 3.06, 10.608], [5.874, 7.554, 16.882], [1.638, 2.73, 13.342], [10.167, 2.598, 16.714], [9.695, 5.625, 14.175], [0.776, 4.277, 13.983], [4.78, 0.67, 14.278], [8.023, 6.405, 12.166], [7.492, 5.672, 17.468], [5.939, 3.966, 13.989], [2.214, 4.979, 14.902], [6.062, 6.152, 17.476], [6.939, 2.072, 13.703], [9.559, 2.879, 13.646], [7.771, 9.221, 17.386], [4.597, 6.791, 13.768], [7.373, 4.492, 14.866]]}, "run_times": ["melt and quench of 2 cells with the learned potential PET-MAD, 64 runs (166 atoms): 3,505 to 8,430 s each on 4 vCPUs (AMD EPYC).", "r²SCAN relaxation, 128 runs (166 atoms): 115 to 928 s each on 16 vCPUs (AMD EPYC, Intel Xeon).", "HSE06 single point, 4 runs (166 atoms): 408 to 660 s each on 16 vCPUs (AMD EPYC, Intel Xeon)."]}